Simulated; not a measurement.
{"formula": "BaNiZn2Ga", "space_group": "P4/mmm", "property": "relaxed structure and formation energy", "method": {"name": "r²SCAN", "program": "dft", "known_error": "On magnetic metals in our tests, it missed measured formation enthalpies by 0.08 eV per atom and volumes by 2% on average. Its competing phases and elements may have used any of our builds. Put on one zero, their energies agreed within 0.13 meV per atom in nine of ten, but about one magnetic run in fifty ended in another state."}, "notes": ["A learned potential took the relaxation's first steps, and DFT finished it. No distortion of lower symmetry was looked for, except any that an order of spins or orbitals brings, so the crystal may be unstable against one.", "The hull is built from a list of measured and predicted phases of these elements, in the same method. Most of those were relaxed by a learned potential and then loosely by DFT, which in a few left the potential's cell as it was.", "In our tests the cohesive energies of 22 transition metals missed by 0.4 eV per atom on average, and a compound carries its elements' errors in proportion.", "The states at the Fermi level are averaged over about 0.1 eV.", "Our list of phases has no other structure of this formula, so none was compared."], "caution": "Some of these results are doubtful; see the notes after them.", "values": {"formation_energy_eV_per_atom": -0.276, "energy_above_hull_meV_per_atom": 75, "cohesive_energy_eV_per_atom": 2.77, "band_gap_eV": 0.0, "states_at_fermi_level_per_eV_per_atom": 0.53, "unenhanced_sommerfeld_coefficient_mJ_per_K2_per_mol_of_atoms": 1.25, "density_g_per_cm3": 6.29, "volume_Å3_per_atom": 20.94, "magnetic_order": "ferromagnetic", "kind_of_order_is_decided_in_this_method": true, "net_moment_μB_per_formula_unit": 0.51, "dimensions_of_bonding": 3, "is_polar": false, "nearest_neighbours_Å": {"Ni–Ga": 2.31, "Ni–Zn": 2.38, "Ba–Zn": 3.32}, "neighbours": {"Ba": "8 Zn at 3.32 Å and 4 Ga at 3.36 Å [cuboctahedron]", "Ni": "2 Ga at 2.31 Å and 4 Zn at 2.38 Å", "Zn": "2 Ni at 2.38 Å (180° apart), 4 Ba at 3.32 Å and 4 Ga at 3.32 Å", "Ga": "2 Ni at 2.31 Å (180° apart), 8 Zn at 3.32 Å and 4 Ba at 3.36 Å"}, "shortest_distances_of_other_pairs_Å": {"Zn–Zn": 3.36}, "lowest_mixture_of_other_formulas": [{"formula": "NiZn", "space_group": "P4/mmm", "share_of_atoms": 0.4, "formation_energy_eV_per_atom": -0.254, "structure_is_from": "the Materials Project"}, {"formula": "Ba5Ga6", "space_group": "P6_3/mcm", "share_of_atoms": 0.33, "formation_energy_eV_per_atom": -0.515, "structure_is_from": "the Materials Project"}, {"formula": "BaZn5", "space_group": "Cmcm", "share_of_atoms": 0.24, "formation_energy_eV_per_atom": -0.26, "structure_is_from": "the Materials Project"}, {"formula": "BaGa2", "space_group": "P6/mmm", "share_of_atoms": 0.03, "formation_energy_eV_per_atom": -0.577, "structure_is_from": "the Materials Project"}], "energy_above_that_mixture_meV_per_atom": 75}, "structure": {"cell": {"a": 4.758, "c": 4.625}, "sites": [["Ba", "1a", 0, 0, 0], ["Ni", "1d", 0.5, 0.5, 0.5], ["Zn", "2e", 0, 0.5, 0.5], ["Ga", "1c", 0.5, 0.5, 0]], "relaxed_in": "r²SCAN", "before_relaxation": {"source": "a calculated one from the Alexandria database", "space_group": "P4/mmm", "cell": {"a": 4.816, "c": 4.684}, "sites": [["Ba", "1a", 0, 0, 0], ["Ni", "1d", 0.5, 0.5, 0.5], ["Zn", "2e", 0, 0.5, 0.5], ["Ga", "1c", 0.5, 0.5, 0]]}}, "notes_on_the_results": {"notes": ["The formation energy is relative to bcc Ba, ferromagnetic fcc Ni, hcp Zn and α-Ga.", "DFT often gives a metal weak moments that the real one lacks, so this one's may not be real."]}, "run_times": {"relaxation_and_ground_state": ["The learned potential PET-OMat, first guess at the structure, which DFT may not use (5 atoms): 13 s on 4 vCPUs (AMD EPYC).", "r²SCAN single point, 12 runs: from 10 s (5 atoms, 288 k-points, spin-polarised, light settings) to 53 s (5 atoms, 864 k-points, spin-polarised) on 4 vCPUs (Intel Xeon), summing to 4.8 min.", "r²SCAN relaxation (5 atoms, 360 k-points, 5 steps): 22 s on 4 vCPUs (Intel Xeon).", "r²SCAN single point with band energies (5 atoms, 864 k-points, bands at 211 k-points, spin-polarised): 15 s on 16 vCPUs (Intel Xeon).", "Together these used 25 vCPU-minutes."]}}